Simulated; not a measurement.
{"material": "monolayer SnS on Td-MoTe₂", "family": "contacts to monolayer semiconductors", "design": {"channel": "SnS", "contact": "Td-MoTe2", "face": null}, "system": "monolayer SnS on Td-MoTe₂", "channel": "SnS", "contact": "Td-MoTe₂", "contact_structure": "Td, of 1T′ sheets", "contact_face": "(001)", "method": "One unstrained sheet on a slab of the contact, relaxed in r²SCAN+rVV10 by our DFT code, with 0.1 eV of Gaussian smearing, from a structure that the learned potential PET-MAD had chosen and relaxed. The free sheet's HSE06 band edges, with spin–orbit shifts from r²SCAN in VASP, are placed by the electrostatic potential at the sheet's innermost atoms. The values are the cells' weighted mean.", "check_against_measurements": {"summary": "Against published spectra of 18 monolayers on clean conductors (such as those of Bruix et al.), hole barriers were 0.20 eV off (root mean square, and 0.64 at worst), and the change from one channel to another 0.13 eV off, while three monolayer transistors' electron barriers (Xing et al. and Liu et al.) were 0.16 to 0.63 eV under the calculated ones. The change from one contact to another is much less sure: in those spectra it was 0.23 eV off, no better than predicting no change (0.20), and in devices, mostly of thicker flakes that were calculated as one sheet, it was 0.34 eV off against 0.42, a gain that rests on one laboratory's series, with only 5 of 14 large calculated changes measured at half their size or more. One more measured contact gave no result, as its relaxation didn't settle. A later comparison, with one spectrum each of MoSSe, WSSe, PtTe₂, phosphorene, arsenene and PbI₂ (such as that of Sakano et al.), was worse: their hole barriers were 0.38 eV off (0.73 for phosphorene), and a change of channel 0.41 eV, against 0.73 for predicting none. Beyond those, only the dichalcogenides of Mo and W, PtSe₂, InSe and GaSe were compared. The other properties, the metallic compounds and most of the other contacts weren't.", "properties": {"electron barrier": {"bar": "missed, with an error of 0.23 eV in a change of contact in spectra, against 0.20 for predicting no change, though it met the bar in devices and, over all the spectra, for a change of channel", "least_change_taken_as_resolved": "0.45 eV"}, "hole barrier": {"bar": "missed, with an error of 0.23 eV in a change of contact in spectra, against 0.20 for predicting no change, though it met the bar in devices and, over all the spectra, for a change of channel", "least_change_taken_as_resolved": "0.45 eV"}}, "failed": {"a barrier's change between two contacts, against spectra": "an error in a change of 0.23 eV, against a bar of 0.40 and 0.20 for predicting no change, though it beat that against devices"}}, "limits": "This is an ideal, clean and static contact to an undoped sheet, unlike a metal that is evaporated straight onto one. The free sheet's edges are moved rigidly, which leaves out the contact's screening of the gap and the mixing of their states. Barriers read from transistors can be far lower. Only pure Fe, Co and Ni have spin, and no charge density wave is looked for, though a contact's free top layer can relax into one. The sheet can shift one thin slab's work function by up to about 0.3 eV.", "definitions": "The electron barrier is the sheet's conduction edge less the Fermi level, and the hole barrier the Fermi level less its valence edge. The spacing is between the two facing planes of atoms. The work of separation parts the two without letting either relax.", "free_sheet": {"structure": "puckered", "lattice_A": [3.959, 4.351], "ionisation_energy_eV": 5.134, "electron_affinity_eV": 2.996}, "values": {"electron_barrier_eV": 1.587, "hole_barrier_eV": 0.551, "work_function_of_slab_underside_eV": 4.642, "vacuum_level_change_on_adding_sheet_eV": -0.015, "rigid_work_of_separation_J_per_m2": 0.321, "spacing_between_outer_planes_A": 3.227}, "cells": [{"contact_thickness": "2 layers", "contact_strains": [0.0398, -0.0353], "area_A2": 155.03, "weight": 1, "values": {"electron_barrier_eV": 1.587, "hole_barrier_eV": 0.551, "work_function_of_slab_underside_eV": 4.642, "vacuum_level_change_on_adding_sheet_eV": -0.015, "rigid_work_of_separation_J_per_m2": 0.321, "spacing_between_outer_planes_A": 3.227}, "largest_force_eV_per_A": 0.037, "structure_from_learned_potential": {"cell_A": [[-11.878, 0.0, 0.0], [-3.959, -13.052, 0.0], [0.0, 0.0, 31.631]], "symbols": ["Sn", "Sn", "S", "S", "Sn", "Sn", "S", "S", "Sn", "Sn", "S", "S", "Sn", "Sn", "S", "S", "Sn", "Sn", "S", "S", "Sn", "Sn", "S", "S", "Sn", "Sn", "S", "S", "Sn", "Sn", "S", "S", "Sn", "Sn", "S", "S", "Te", "Te", "Te", "Te", "Te", "Te", "Te", "Te", "Te", "Te", "Te", "Te", "Te", "Te", "Mo", "Mo", "Mo", "Mo", "Mo", "Mo", "Mo", "Mo", "Mo", "Mo", "Mo", "Mo", "Mo", "Mo", "Te", "Te", "Te", "Te", "Te", "Te", "Te", "Te", "Te", "Te", "Te", "Te", "Te", "Te", "Te", "Te", "Te", "Te", "Te", "Te", "Te", "Te", "Te", "Te", "Te", "Te", "Te", "Te", "Mo", "Mo", "Mo", "Mo", "Mo", "Mo", "Mo", "Mo", "Mo", "Mo", "Mo", "Mo", "Mo", "Mo", "Te", "Te", "Te", "Te", "Te", "Te", "Te", "Te", "Te", "Te", "Te", "Te", "Te", "Te"], "positions_A": [[-20.471, -13.725, 21.603], [-18.494, -11.576, 24.631], [-20.471, -13.304, 24.172], [-18.466, -11.168, 22.097], [-20.417, -9.374, 21.756], [-18.488, -7.162, 24.545], [-20.473, -8.942, 24.286], [-18.507, -6.803, 21.988], [-16.551, -13.731, 21.717], [-14.544, -11.516, 24.557], [-16.507, -13.327, 24.269], [-14.539, -11.17, 21.992], [-16.508, -9.399, 21.618], [-14.519, -7.194, 24.503], [-16.506, -8.928, 24.162], [-14.543, -6.78, 21.955], [-16.532, -5.021, 21.678], [-14.538, -2.86, 24.527], [-16.527, -4.619, 24.224], [-14.559, -2.479, 21.983], [-12.553, -13.677, 21.728], [-10.565, -11.527, 24.555], [-12.561, -13.286, 24.281], [-10.55, -11.139, 21.999], [-12.537, -9.424, 21.57], [-10.593, -7.169, 24.503], [-12.549, -8.956, 24.122], [-10.548, -6.808, 21.946], [-12.546, -5.041, 21.569], [-10.578, -2.852, 24.522], [-12.548, -4.605, 24.12], [-10.567, -2.409, 21.981], [-8.583, -5.02, 21.589], [-6.629, -2.844, 24.567], [-8.594, -4.608, 24.156], [-6.626, -2.413, 22.029], [-12.313, -7.128, 18.385], [-8.919, -1.573, 18.375], [-9.499, -8.994, 18.366], [-6.084, -3.407, 18.394], [-6.664, -10.858, 18.403], [-3.246, -5.253, 18.377], [0.153, 0.347, 18.379], [-12.029, -3.422, 17.798], [-12.589, -10.88, 17.817], [-9.207, -5.296, 17.786], [-5.811, 0.308, 17.804], [-6.371, -7.147, 17.812], [-2.977, -1.546, 17.819], [-3.55, -9.006, 17.807], [-13.316, -5.601, 16.416], [-9.917, -0.014, 16.429], [-10.512, -7.457, 16.413], [-7.099, -1.876, 16.424], [-7.666, -9.334, 16.43], [-4.282, -3.726, 16.43], [-4.856, -11.178, 16.433], [-13.134, -8.568, 16.262], [-9.738, -2.982, 16.242], [-10.302, -10.435, 16.25], [-6.904, -4.837, 16.258], [-7.474, -12.289, 16.263], [-4.077, -6.697, 16.26], [-0.679, -1.101, 16.266], [-11.039, -5.155, 14.855], [-11.599, -12.618, 14.871], [-8.207, -7.022, 14.876], [-4.81, -1.419, 14.878], [-5.381, -8.878, 14.879], [-1.986, -3.282, 14.881], [-14.432, -10.749, 14.888], [-2.279, -7.046, 14.295], [-10.759, -1.443, 14.295], [-11.333, -8.916, 14.291], [-7.924, -3.313, 14.289], [-8.491, -10.768, 14.295], [-5.098, -5.174, 14.297], [-5.666, -12.632, 14.305], [-12.874, -4.904, 11.098], [-13.439, -12.362, 11.098], [-10.046, -6.769, 11.098], [-6.652, -1.175, 11.098], [-7.217, -8.633, 11.098], [-3.824, -3.04, 11.098], [-4.389, -10.498, 11.098], [-13.14, -8.606, 10.511], [-9.746, -3.012, 10.511], [-10.312, -10.47, 10.511], [-6.918, -4.877, 10.511], [-7.484, -12.335, 10.511], [-4.09, -6.741, 10.511], [-0.696, -1.148, 10.511], [-11.807, -6.409, 9.128], [-8.413, -0.815, 9.128], [-8.979, -8.273, 9.128], [-5.585, -2.68, 9.128], [-6.151, -10.138, 9.128], [-2.757, -4.544, 9.128], [-15.2, -12.002, 9.128], [-12.0, -3.464, 8.966], [-12.566, -10.922, 8.966], [-9.172, -5.328, 8.966], [-9.737, -12.787, 8.966], [-6.344, -7.193, 8.966], [-2.95, -1.599, 8.966], [-3.516, -9.058, 8.966], [-2.183, -6.862, 7.562], [-10.668, -1.268, 7.562], [-11.233, -8.726, 7.562], [-7.84, -3.133, 7.562], [-8.405, -10.591, 7.562], [-5.012, -4.997, 7.562], [-5.577, -12.456, 7.562], [-10.928, -4.96, 7.0], [-11.494, -12.419, 7.0], [-8.1, -6.825, 7.0], [-4.706, -1.231, 7.0], [-5.272, -8.69, 7.0], [-1.878, -3.096, 7.0], [-14.322, -10.554, 7.0]]}, "structure_after_dft": {"cell_A": [[-11.878, 0.0, 0.0], [-3.959, -13.052, 0.0], [0.0, 0.0, 31.631]], "symbols": ["Sn", "Sn", "S", "S", "Sn", "Sn", "S", "S", "Sn", "Sn", "S", "S", "Sn", "Sn", "S", "S", "Sn", "Sn", "S", "S", "Sn", "Sn", "S", "S", "Sn", "Sn", "S", "S", "Sn", "Sn", "S", "S", "Sn", "Sn", "S", "S", "Te", "Te", "Te", "Te", "Te", "Te", "Te", "Te", "Te", "Te", "Te", "Te", "Te", "Te", "Mo", "Mo", "Mo", "Mo", "Mo", "Mo", "Mo", "Mo", "Mo", "Mo", "Mo", "Mo", "Mo", "Mo", "Te", "Te", "Te", "Te", "Te", "Te", "Te", "Te", "Te", "Te", "Te", "Te", "Te", "Te", "Te", "Te", "Te", "Te", "Te", "Te", "Te", "Te", "Te", "Te", "Te", "Te", "Te", "Te", "Mo", "Mo", "Mo", "Mo", "Mo", "Mo", "Mo", "Mo", "Mo", "Mo", "Mo", "Mo", "Mo", "Mo", "Te", "Te", "Te", "Te", "Te", "Te", "Te", "Te", "Te", "Te", "Te", "Te", "Te", "Te"], "positions_A": [[-20.454, -13.722, 21.503], [-18.486, -11.607, 24.569], [-20.464, -13.31, 24.07], [-18.459, -11.17, 22.045], [-20.392, -9.373, 21.693], [-18.483, -7.174, 24.497], [-20.474, -8.952, 24.217], [-18.516, -6.807, 21.938], [-16.573, -13.76, 21.617], [-14.555, -11.52, 24.451], [-16.502, -13.341, 24.163], [-14.562, -11.151, 21.879], [-16.539, -9.374, 21.533], [-14.51, -7.2, 24.402], [-16.506, -8.923, 24.075], [-14.546, -6.778, 21.848], [-16.555, -5.033, 21.588], [-14.534, -2.888, 24.445], [-16.539, -4.623, 24.124], [-14.568, -2.512, 21.899], [-12.549, -13.622, 21.631], [-10.554, -11.533, 24.46], [-12.567, -13.277, 24.182], [-10.541, -11.143, 21.898], [-12.546, -9.435, 21.454], [-10.591, -7.18, 24.4], [-12.546, -8.959, 23.998], [-10.535, -6.799, 21.835], [-12.539, -5.026, 21.471], [-10.569, -2.852, 24.426], [-12.539, -4.611, 24.019], [-10.562, -2.396, 21.882], [-8.575, -5.011, 21.494], [-6.63, -2.838, 24.463], [-8.588, -4.597, 24.055], [-6.624, -2.372, 21.922], [-12.282, -7.144, 18.312], [-8.901, -1.614, 18.301], [-9.494, -9.009, 18.308], [-6.063, -3.432, 18.351], [-6.637, -10.882, 18.35], [-3.202, -5.276, 18.335], [0.201, 0.326, 18.329], [-12.007, -3.5, 17.769], [-12.575, -10.969, 17.778], [-9.206, -5.379, 17.741], [-5.806, 0.231, 17.784], [-6.363, -7.225, 17.81], [-2.955, -1.624, 17.806], [-3.512, -9.094, 17.794], [-13.315, -5.632, 16.348], [-9.91, -0.055, 16.356], [-10.502, -7.498, 16.332], [-7.084, -1.924, 16.362], [-7.67, -9.366, 16.383], [-4.265, -3.77, 16.391], [-4.829, -11.228, 16.385], [-13.12, -8.656, 16.222], [-9.735, -3.062, 16.194], [-10.3, -10.514, 16.213], [-6.898, -4.922, 16.238], [-7.468, -12.376, 16.248], [-4.068, -6.787, 16.253], [-0.676, -1.179, 16.239], [-11.038, -5.196, 14.795], [-11.588, -12.664, 14.82], [-8.189, -7.062, 14.825], [-4.794, -1.465, 14.84], [-5.373, -8.917, 14.853], [-1.983, -3.313, 14.835], [-14.426, -10.788, 14.829], [-2.295, -7.146, 14.265], [-10.775, -1.538, 14.251], [-11.34, -9.015, 14.242], [-7.922, -3.416, 14.254], [-8.491, -10.865, 14.269], [-5.097, -5.271, 14.285], [-5.675, -12.718, 14.281], [-12.874, -4.904, 11.223], [-13.439, -12.362, 11.223], [-10.046, -6.769, 11.223], [-6.652, -1.175, 11.223], [-7.217, -8.633, 11.223], [-3.824, -3.04, 11.223], [-4.389, -10.498, 11.223], [-13.14, -8.606, 10.638], [-9.746, -3.012, 10.638], [-10.312, -10.47, 10.638], [-6.918, -4.877, 10.638], [-7.484, -12.335, 10.638], [-4.09, -6.741, 10.638], [-0.696, -1.148, 10.638], [-11.807, -6.409, 9.254], [-8.413, -0.815, 9.254], [-8.979, -8.273, 9.254], [-5.585, -2.68, 9.254], [-6.151, -10.138, 9.254], [-2.757, -4.544, 9.254], [-15.2, -12.002, 9.254], [-12.0, -3.464, 9.092], [-12.566, -10.922, 9.092], [-9.172, -5.328, 9.092], [-9.737, -12.787, 9.092], [-6.344, -7.193, 9.092], [-2.95, -1.599, 9.092], [-3.516, -9.058, 9.092], [-2.183, -6.862, 7.698], [-10.668, -1.268, 7.698], [-11.233, -8.726, 7.698], [-7.84, -3.133, 7.698], [-8.405, -10.591, 7.698], [-5.012, -4.997, 7.698], [-5.577, -12.456, 7.698], [-10.928, -4.96, 7.125], [-11.494, -12.419, 7.125], [-8.1, -6.825, 7.125], [-4.706, -1.231, 7.125], [-5.272, -8.69, 7.125], [-1.878, -3.096, 7.125], [-14.322, -10.554, 7.125]]}}], "run_times": ["starting structure from the learned potential PET-MAD (120 atoms): 40 s on 16 vCPUs (Intel Xeon).", "r²SCAN+rVV10 relaxation in our DFT code (120 atoms): 976 s on 60 vCPUs (AMD EPYC).", "r²SCAN+rVV10 single point in our DFT code (120 atoms): 225 s on 60 vCPUs (Intel Xeon).", "r²SCAN+rVV10 single points on the whole and its two parts in our DFT code (120 atoms): 272 s on 60 vCPUs (AMD EPYC)."]}